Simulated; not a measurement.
{"formula": "CuAs10", "space_group": "P-1", "property": "relaxed structure and formation energy", "method": {"name": "r²SCAN+rVV10", "program": "dft", "known_error": "On layered crystals in our tests, it missed measured formation enthalpies by 0.08 eV per atom and volumes by 1.9% on average. Its competing phases and elements may have used any of our builds. Put on one zero, their energies agreed within 0.13 meV per atom in nine of ten, but about one magnetic run in fifty ended in another state."}, "notes": ["The hull is built from a list of measured and predicted phases of these elements, in the same method. Most of those were relaxed by a learned potential and then loosely by DFT, which in a few left the potential's cell as it was.", "In our tests the cohesive energies of 22 transition metals missed by 0.4 eV per atom on average, and a compound carries its elements' errors in proportion.", "A label such as Cu1 counts that element's sites, in the structure's order.", "The formation energy is relative to fcc Cu and grey As.", "Our list of phases has no other structure of this formula, so none was compared."], "caution": "Some of these results are doubtful; see the notes after them.", "structure": {"cell": {"a": 7.566, "b": 12.126, "c": 12.415, "alpha": 70.98, "beta": 84.35, "gamma": 84.87}, "sites": [["Cu", "2i", 0.2247, 0.325, 0.2495], ["Cu", "2i", 0.2303, 0.6139, 0.9601], ["As", "2i", 0.039, 0.8134, 0.4176], ["As", "2i", 0.0392, 0.0448, 0.1882], ["As", "2i", 0.0453, 0.3249, 0.9577], ["As", "2i", 0.0536, 0.5931, 0.6951], ["As", "2i", 0.1584, 0.385, 0.7547], ["As", "2i", 0.1645, 0.121, -0.008], ["As", "2i", 0.1704, 0.616, 0.4969], ["As", "2i", 0.1847, 0.8482, 0.226], ["As", "2i", 0.213, 0.9372, 0.486], ["As", "2i", 0.2378, 0.707, 0.7589], ["As", "2i", 0.2269, 0.116, 0.2989], ["As", "2i", 0.2379, 0.4088, 0.0482], ["As", "2i", 0.4774, 0.9208, 0.7858], ["As", "2i", 0.485, 0.6573, 0.0299], ["As", "2i", 0.4875, 0.148, 0.5479], ["As", "2i", 0.4812, 0.4001, 0.7635], ["As", "2i", 0.4892, 0.3871, 0.2908], ["As", "2i", 0.4953, 0.1288, 0.7492], ["As", "2i", 0.49, 0.6419, 0.5064], ["As", "2i", 0.4843, 0.1334, 0.0106]], "relaxed_in": "r²SCAN+rVV10", "before_relaxation": {"source": "a guess, made by putting other elements into another crystal's structure, and relaxing or resizing it with learned potentials", "space_group": "P-1", "cell": {"a": 7.727, "b": 12.815, "c": 13.273, "alpha": 66.45, "beta": 82.48, "gamma": 82.41}, "sites": [["Cu", "2i", 0.2294, 0.3217, 0.2479], ["Cu", "2i", 0.2302, 0.6105, 0.9555], ["As", "2i", 0.053, 0.8333, 0.4306], ["As", "2i", 0.0569, 0.058, 0.1962], ["As", "2i", 0.0585, 0.3377, 0.9698], ["As", "2i", 0.0639, 0.61, 0.7072], ["As", "2i", 0.169, 0.4045, 0.7726], ["As", "2i", 0.177, 0.1385, 0.0047], ["As", "2i", 0.1772, 0.6365, 0.5165], ["As", "2i", 0.1901, 0.8622, 0.2453], ["As", "2i", 0.2318, 0.9483, 0.4817], ["As", "2i", 0.2449, 0.7139, 0.7622], ["As", "2i", 0.2455, 0.1182, 0.2957], ["As", "2i", 0.2515, 0.4099, 0.0518], ["As", "2i", 0.4668, 0.925, 0.7889], ["As", "2i", 0.4751, 0.6556, 0.0249], ["As", "2i", 0.478, 0.1448, 0.5514], ["As", "2i", 0.4863, 0.411, 0.776], ["As", "2i", 0.4873, 0.381, 0.2861], ["As", "2i", 0.4925, 0.1269, 0.7413], ["As", "2i", 0.4923, 0.6507, 0.5204], ["As", "2i", 0.494, 0.142, 0.0149]]}}, "values": {"formation_energy_eV_per_atom": 0.004, "energy_above_hull_meV_per_atom": 4, "cohesive_energy_eV_per_atom": 3.15, "band_gap_eV": 0.79, "gap_is_direct": false, "least_direct_gap_eV": 0.87, "density_g_per_cm3": 5.05, "volume_Å3_per_atom": 24.31, "magnetic_order": "none", "dimensions_of_bonding": 2, "is_polar": false, "nearest_neighbours_Å": {"Cu–As": 2.36, "As–As": 2.4}, "neighbours": {"Cu1 and Cu2": "4 As at 2.36 to 2.40 Å [CuAs₄ tetrahedron, angles 100 to 124°]", "As1, As2, As6, As7, As15, As18, As19 and As20": "3 As at 2.43 to 2.52 Å", "As3, As4, As11, As14 and As17": "1 Cu at 2.36 to 2.40 Å and 3 As at 2.40 to 2.61 Å", "As5, As8 and As16": "3 As at 2.44 to 2.52 Å", "As9": "3 As (1 at 2.46, 1 at 2.47 and 1 at 2.61 Å)", "As10": "1 Cu at 2.38 Å and 2 As at 2.40 Å", "As12": "2 Cu at 2.37 Å and 2 As at 2.40 Å", "As13": "3 As (1 at 2.43 and 2 at 2.44 Å)"}, "lowest_mixture_of_other_formulas": [{"formula": "As", "share_of_atoms": 0.909}, {"formula": "Cu", "share_of_atoms": 0.091}], "energy_above_that_mixture_meV_per_atom": 4}, "notes_on_the_results": {"notes": ["DFT reaches this structure both by itself and after a learned potential has taken the relaxation's first steps. No distortion of lower symmetry was looked for, except any that an order of spins or orbitals brings, so the crystal may be unstable against one.", "The crystal's relaxation moved far from the starting structure.", "Through its 4 As, each Cu shares a corner with 1 Cu (Cu–As–Cu 121°).", "The strongest bonds, judged by their lengths, form layers, and the shortest contact between those is As–As at 3.26 Å.", "No moments survive from a start with parallel spins.", "The band gap is indirect, from the zone-boundary point k = (0.5, 0.5, 0) to a point near k = (0.38, 0.16, −0.4). At their nearest, the two edges' k-points lie 0.25 Å⁻¹ apart. The least direct gap lies at a point near k = (0.42, 0.56, 0.15). Here k is in the reciprocal axes of the conventional cell.", "At its size, the gap in r²SCAN+rVV10 is typically 20 to 40% too narrow, by our tests, and can be under half the real one."]}, "run_times": {"relaxation_and_ground_state": ["The learned potential PET-MAD, first guess at the structure, which DFT may not use (44 atoms): 24 s on 4 vCPUs (AMD EPYC).", "r²SCAN+rVV10 single point, 4 runs (44 atoms): from 34 s (12 k-points, spin-polarised) to 65 s (64 k-points) on 16 vCPUs (Intel Xeon), summing to 3.7 min.", "r²SCAN+rVV10 relaxation, 5 runs (44 atoms): from 35 s (8 k-points, 6 steps) to 61 s (12 k-points, 10 steps) on 16 vCPUs, summing to 4.1 min.", "r²SCAN+rVV10 single point with band energies, 4 runs (44 atoms, 24 k-points): from 52 s (bands at 68 k-points) to 2.7 min (bands at 86 k-points) on 16 vCPUs, summing to 6.6 min.", "Together these used 3.9 vCPU-hours."]}}